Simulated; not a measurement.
{"material": "amorphous AlYO₃ on 4H-SiC", "family": "amorphous insulators on GaN and silicon carbide", "design": {"channel": "4H-SiC", "host": "Y", "guest": "Al", "share": 0.5, "nitrogen": 0}, "what": "one periodic stack of amorphous AlYO₃ and 4H-SiC(0001), with two interfaces", "formula": "Al20Y20C120H24O72Si120", "method": "Quenched from the melt with the learned potential PET-MAD, and partly relaxed in r²SCAN with the channel's inner planes held. The barriers use this stack's line-up, HSE06 edges for the channel, and dielectric-dependent PBE0 edges for the vibrating glass. The channel is two mirrored halves, whose backs are capped with hydrogen and face each other across a gap.", "check_against_measurements": {"summary": "Barriers for holes were compared with 18 photoemission values from three groups, mostly of simple oxides on GaN. A change of insulator within one group's values was 0.63 eV off, against 1.03 eV for predicting no change, but among the metal oxides alone it was hardly better than predicting no change. Barriers for electrons failed the same check (1.6 eV off, no better than no change), and oxynitrides, the interface's own dipole and the other properties are unchecked.", "properties": {"barrier for holes": {"bar": "missed, with an error in a change of 0.63 eV, where 0.5 was allowed and predicting no change gives 1.03", "least_change_taken_as_resolved": "0.65 eV"}}, "failed": {"barrier for electrons": "an error in a change of 1.63 eV, against a bar of 0.50 and 1.60 for predicting no change"}}, "known_limit": "Against 12 measured cases on GaN and SiC, ten of this method's conduction edges were within about 0.8 eV, as often high as low. MgO's was about 3 eV too low, and that of an oxide of Al and Ti 1.5 eV too high. So a change in the barrier for electrons between insulators was no better than predicting none.", "caveats": ["By our own rule, a cell is partly crystallised if its cations' strongest Bragg peak is over half a perfect crystal's. Glassy ones have 0.15 to 0.4 of it, and some lie between.", "The hybrid's gaps of these glasses can miss those of real films by about 2 eV either way. Silica's is 9.9 eV against a measured 8.9 (Afanas'ev and Stesmans, 2000), and MgO's barriers on GaN are 2.3 eV for holes and 0.1 for electrons, against a measured 1.2 and 2.8 (Supardan and colleagues, 2019)."], "against_photoemission": "This very pair wasn't compared. In the check's Al₂O₃ on 4H-SiC, the insulator's conduction edge over the channel's valence edge is 0.82 eV below one group's measured value, and the barrier for holes is 0.71 eV above one group's measured value. In the check's Al₂Hf₂O₇ on 4H-SiC, the insulator's conduction edge over the channel's valence edge is 0.24 eV below one group's measured value, and the barrier for holes is 1.01 eV above one group's measured value. This design may miss by another amount.", "quench_ps": 13.8, "partly_crystallised": false, "strongest_bragg_peak_of_the_cations": 0.226, "barriers_ev": {"electrons": 0.703, "holes": 2.578}, "r2scan_gap_at_one_k_point_ev": 2.916, "largest_force_left_ev_angstrom": 0.039, "structure_from_learned_potential": {"lattice_angstrom": [[9.228, 5.328, 0.0], [-9.228, 5.328, 0.0], [0.0, 0.0, 44.252]], "sites_fractional": [["Si", 0.9946, 0.4992, 0.6194], ["Si", 0.1651, 0.8331, 0.6224], ["Si", 0.9996, 0.9992, 0.6217], ["Si", 0.1672, 0.3367, 0.6202], ["Si", 0.3315, 0.6664, 0.6187], ["Si", 0.3338, 0.1723, 0.6203], ["Si", 0.4962, 0.4969, 0.6153], ["Si", 0.6602, 0.8279, 0.6182], ["Si", 0.496, 0.9953, 0.6173], ["Si", 0.6651, 0.3329, 0.6172], ["Si", 0.8232, 0.6594, 0.6199], ["Si", 0.8293, 0.1638, 0.6216], ["C", 0.1639, 0.6667, 0.6061], ["C", 0.3295, 0.0009, 0.6064], ["C", 0.1644, 0.1664, 0.6062], ["C", 0.3307, 0.5007, 0.6039], ["C", 0.4977, 0.8309, 0.6037], ["C", 0.4982, 0.3309, 0.6036], ["C", 0.6643, 0.6657, 0.604], ["C", 0.831, 0.9972, 0.6069], ["C", 0.6646, 0.1643, 0.6052], ["C", 0.8309, 0.4999, 0.6041], ["C", 0.9959, 0.8296, 0.6077], ["C", 0.9967, 0.3319, 0.6067], ["Si", 0.1659, 0.6669, 0.5629], ["Si", 0.3321, 0.0002, 0.5629], ["Si", 0.1661, 0.1664, 0.5631], ["Si", 0.3322, 0.5, 0.5618], ["Si", 0.4998, 0.8328, 0.5616], ["Si", 0.4991, 0.332, 0.5616], ["Si", 0.667, 0.6671, 0.5617], ["Si", 0.8333, 0.9998, 0.5631], ["Si", 0.6667, 0.1662, 0.5624], ["Si", 0.8334, 0.5005, 0.5619], ["Si", 0.9994, 0.8326, 0.5636], ["Si", 0.9993, 0.3328, 0.5632], ["C", 0.1667, 0.5, 0.5483], ["C", 0.3333, 0.8333, 0.5483], ["C", 0.1667, 1.0, 0.5483], ["C", 0.3333, 0.3333, 0.5483], ["C", 0.5, 0.6667, 0.5483], ["C", 0.5, 0.1667, 0.5483], ["C", 0.6667, 0.5, 0.5483], ["C", 0.8333, 0.8333, 0.5483], ["C", 0.6667, 1.0, 0.5483], ["C", 0.8333, 0.3333, 0.5483], ["C", 0.0, 0.6667, 0.5483], ["C", 0.0, 0.1667, 0.5483], ["Si", 0.1667, 0.5, 0.5055], ["Si", 0.3333, 0.8333, 0.5055], ["Si", 0.1667, 1.0, 0.5055], ["Si", 0.3333, 0.3333, 0.5055], ["Si", 0.5, 0.6667, 0.5055], ["Si", 0.5, 0.1667, 0.5055], ["Si", 0.6667, 0.5, 0.5055], ["Si", 0.8333, 0.8333, 0.5055], ["Si", 0.6667, 1.0, 0.5055], ["Si", 0.8333, 0.3333, 0.5055], ["Si", 0.0, 0.6667, 0.5055], ["Si", 0.0, 0.1667, 0.5055], ["C", 0.1667, 0.6667, 0.4912], ["C", 0.3333, 0.0, 0.4912], ["C", 0.1667, 0.1667, 0.4912], ["C", 0.3333, 0.5, 0.4912], ["C", 0.5, 0.8333, 0.4912], ["C", 0.5, 0.3333, 0.4912], ["C", 0.6667, 0.6667, 0.4912], ["C", 0.8333, 0.0, 0.4912], ["C", 0.6667, 0.1667, 0.4912], ["C", 0.8333, 0.5, 0.4912], ["C", 0.0, 0.8333, 0.4912], ["C", 0.0, 0.3333, 0.4912], ["Si", 0.1667, 0.6667, 0.4486], ["Si", 0.3333, 0.0, 0.4486], ["Si", 0.1667, 0.1667, 0.4486], ["Si", 0.3333, 0.5, 0.4486], ["Si", 0.5, 0.8333, 0.4486], ["Si", 0.5, 0.3333, 0.4486], ["Si", 0.6667, 0.6667, 0.4486], ["Si", 0.8333, 0.0, 0.4486], ["Si", 0.6667, 0.1667, 0.4486], ["Si", 0.8333, 0.5, 0.4486], ["Si", 0.0, 0.8333, 0.4486], ["Si", 0.0, 0.3333, 0.4486], ["C", 1.0, 0.5, 0.4345], ["C", 0.1667, 0.8333, 0.4345], ["C", 0.0, 0.0, 0.4345], ["C", 0.1667, 0.3333, 0.4345], ["C", 0.3333, 0.6667, 0.4345], ["C", 0.3333, 0.1667, 0.4345], ["C", 0.5, 0.5, 0.4345], ["C", 0.6667, 0.8333, 0.4345], ["C", 0.5, 1.0, 0.4345], ["C", 0.6667, 0.3333, 0.4345], ["C", 0.8333, 0.6667, 0.4345], ["C", 0.8333, 0.1667, 0.4345], ["Si", 1.0, 0.5, 0.3917], ["Si", 0.1667, 0.8333, 0.3917], ["Si", 0.0, 0.0, 0.3917], ["Si", 0.1667, 0.3333, 0.3917], ["Si", 0.3333, 0.6667, 0.3917], ["Si", 0.3333, 0.1667, 0.3917], ["Si", 0.5, 0.5, 0.3917], ["Si", 0.6667, 0.8333, 0.3917], ["Si", 0.5, 1.0, 0.3917], ["Si", 0.6667, 0.3333, 0.3917], ["Si", 0.8333, 0.6667, 0.3917], ["Si", 0.8333, 0.1667, 0.3917], ["C", 0.1667, 0.6667, 0.3774], ["C", 0.3333, 0.0, 0.3774], ["C", 0.1667, 0.1667, 0.3774], ["C", 0.3333, 0.5, 0.3774], ["C", 0.5, 0.8333, 0.3774], ["C", 0.5, 0.3333, 0.3774], ["C", 0.6667, 0.6667, 0.3774], ["C", 0.8333, 0.0, 0.3774], ["C", 0.6667, 0.1667, 0.3774], ["C", 0.8333, 0.5, 0.3774], ["C", 0.0, 0.8333, 0.3774], ["C", 0.0, 0.3333, 0.3774], ["H", 0.1667, 0.6667, 0.3533], ["H", 0.3333, 0.0, 0.3533], ["H", 0.1667, 0.1667, 0.3533], ["H", 0.3333, 0.5, 0.3533], ["H", 0.5, 0.8333, 0.3533], ["H", 0.5, 0.3333, 0.3533], ["H", 0.6667, 0.6667, 0.3533], ["H", 0.8333, 0.0, 0.3533], ["H", 0.6667, 0.1667, 0.3533], ["H", 0.8333, 0.5, 0.3533], ["H", 0.0, 0.8333, 0.3533], ["H", 0.0, 0.3333, 0.3533], ["Si", 0.003, 0.5078, 0.9993], ["Si", 0.1705, 0.8383, 0.9991], ["Si", 0.0026, 0.003, 0.0004], ["Si", 0.1723, 0.3465, 0.0003], ["Si", 0.3371, 0.6731, 0.0001], ["Si", 0.3355, 0.1743, 0.998], ["Si", 0.5062, 0.5125, 0.0002], ["Si", 0.6737, 0.8401, 0.0003], ["Si", 0.5118, 0.0095, 0.9989], ["Si", 0.6664, 0.3422, 0.0002], ["Si", 0.8424, 0.6755, 0.9993], ["Si", 0.8367, 0.1725, 0.9989], ["C", 0.1699, 0.6718, 0.014], ["C", 0.3395, 0.0067, 0.012], ["C", 0.1686, 0.1739, 0.013], ["C", 0.3384, 0.5083, 0.0147], ["C", 0.5051, 0.8392, 0.0136], ["C", 0.4999, 0.3406, 0.0139], ["C", 0.6748, 0.6745, 0.0141], ["C", 0.8372, 0.007, 0.0141], ["C", 0.6726, 0.1759, 0.0137], ["C", 0.8367, 0.5066, 0.0137], ["C", 0.0062, 0.8395, 0.0147], ["C", 0.0017, 0.3395, 0.0134], ["Si", 0.167, 0.6674, 0.0568], ["Si", 0.3345, 0.0012, 0.0559], ["Si", 0.1671, 0.1679, 0.0564], ["Si", 0.3341, 0.5012, 0.0572], ["Si", 0.5007, 0.8342, 0.0567], ["Si", 0.4995, 0.3343, 0.0566], ["Si", 0.6683, 0.6679, 0.0569], ["Si", 0.8338, 0.0013, 0.0569], ["Si", 0.6676, 0.1681, 0.0567], ["Si", 0.834, 0.5013, 0.0566], ["Si", 0.0011, 0.8342, 0.057], ["Si", 0.9998, 0.3342, 0.0566], ["C", 0.1667, 0.5, 0.071], ["C", 0.3333, 0.8333, 0.071], ["C", 0.1667, 1.0, 0.071], ["C", 0.3333, 0.3333, 0.071], ["C", 0.5, 0.6667, 0.071], ["C", 0.5, 0.1667, 0.071], ["C", 0.6667, 0.5, 0.071], ["C", 0.8333, 0.8333, 0.071], ["C", 0.6667, 1.0, 0.071], ["C", 0.8333, 0.3333, 0.071], ["C", 0.0, 0.6667, 0.071], ["C", 0.0, 0.1667, 0.071], ["Si", 0.1667, 0.5, 0.1138], ["Si", 0.3333, 0.8333, 0.1138], ["Si", 0.1667, 1.0, 0.1138], ["Si", 0.3333, 0.3333, 0.1138], ["Si", 0.5, 0.6667, 0.1138], ["Si", 0.5, 0.1667, 0.1138], ["Si", 0.6667, 0.5, 0.1138], ["Si", 0.8333, 0.8333, 0.1138], ["Si", 0.6667, 1.0, 0.1138], ["Si", 0.8333, 0.3333, 0.1138], ["Si", 0.0, 0.6667, 0.1138], ["Si", 0.0, 0.1667, 0.1138], ["C", 0.1667, 0.6667, 0.128], ["C", 0.3333, 0.0, 0.128], ["C", 0.1667, 0.1667, 0.128], ["C", 0.3333, 0.5, 0.128], ["C", 0.5, 0.8333, 0.128], ["C", 0.5, 0.3333, 0.128], ["C", 0.6667, 0.6667, 0.128], ["C", 0.8333, 0.0, 0.128], ["C", 0.6667, 0.1667, 0.128], ["C", 0.8333, 0.5, 0.128], ["C", 0.0, 0.8333, 0.128], ["C", 0.0, 0.3333, 0.128], ["Si", 0.1667, 0.6667, 0.1707], ["Si", 0.3333, 0.0, 0.1707], ["Si", 0.1667, 0.1667, 0.1707], ["Si", 0.3333, 0.5, 0.1707], ["Si", 0.5, 0.8333, 0.1707], ["Si", 0.5, 0.3333, 0.1707], ["Si", 0.6667, 0.6667, 0.1707], ["Si", 0.8333, 0.0, 0.1707], ["Si", 0.6667, 0.1667, 0.1707], ["Si", 0.8333, 0.5, 0.1707], ["Si", 0.0, 0.8333, 0.1707], ["Si", 0.0, 0.3333, 0.1707], ["C", 1.0, 0.5, 0.1848], ["C", 0.1667, 0.8333, 0.1848], ["C", 0.0, 0.0, 0.1848], ["C", 0.1667, 0.3333, 0.1848], ["C", 0.3333, 0.6667, 0.1848], ["C", 0.3333, 0.1667, 0.1848], ["C", 0.5, 0.5, 0.1848], ["C", 0.6667, 0.8333, 0.1848], ["C", 0.5, 1.0, 0.1848], ["C", 0.6667, 0.3333, 0.1848], ["C", 0.8333, 0.6667, 0.1848], ["C", 0.8333, 0.1667, 0.1848], ["Si", 1.0, 0.5, 0.2276], ["Si", 0.1667, 0.8333, 0.2276], ["Si", 0.0, 0.0, 0.2276], ["Si", 0.1667, 0.3333, 0.2276], ["Si", 0.3333, 0.6667, 0.2276], ["Si", 0.3333, 0.1667, 0.2276], ["Si", 0.5, 0.5, 0.2276], ["Si", 0.6667, 0.8333, 0.2276], ["Si", 0.5, 1.0, 0.2276], ["Si", 0.6667, 0.3333, 0.2276], ["Si", 0.8333, 0.6667, 0.2276], ["Si", 0.8333, 0.1667, 0.2276], ["C", 0.1667, 0.6667, 0.2418], ["C", 0.3333, 0.0, 0.2418], ["C", 0.1667, 0.1667, 0.2418], ["C", 0.3333, 0.5, 0.2418], ["C", 0.5, 0.8333, 0.2418], ["C", 0.5, 0.3333, 0.2418], ["C", 0.6667, 0.6667, 0.2418], ["C", 0.8333, 0.0, 0.2418], ["C", 0.6667, 0.1667, 0.2418], ["C", 0.8333, 0.5, 0.2418], ["C", 0.0, 0.8333, 0.2418], ["C", 0.0, 0.3333, 0.2418], ["H", 0.1667, 0.6667, 0.266], ["H", 0.3333, 0.0, 0.266], ["H", 0.1667, 0.1667, 0.266], ["H", 0.3333, 0.5, 0.266], ["H", 0.5, 0.8333, 0.266], ["H", 0.5, 0.3333, 0.266], ["H", 0.6667, 0.6667, 0.266], ["H", 0.8333, 0.0, 0.266], ["H", 0.6667, 0.1667, 0.266], ["H", 0.8333, 0.5, 0.266], ["H", 0.0, 0.8333, 0.266], ["H", 0.0, 0.3333, 0.266], ["O", 0.1742, 0.3719, 0.9633], ["O", 0.5301, 0.4739, 0.8681], ["Y", 0.8005, 0.6771, 0.8758], ["Al", 0.8219, 0.4894, 0.6771], ["O", 0.9095, 0.912, 0.8577], ["O", 0.3553, 0.3932, 0.818], ["Y", 0.4292, 0.6159, 0.7452], ["Y", 0.8475, 0.0051, 0.6921], ["Y", 0.0636, 0.5543, 0.8747], ["Al", 0.3387, 0.3691, 0.6775], ["Al", 0.5268, 0.4244, 0.8304], ["O", 0.4112, 0.9782, 0.8149], ["Y", 0.7481, 0.0037, 0.7738], ["O", 0.4567, 0.5276, 0.7015], ["O", 0.0396, 0.1926, 0.8331], ["O", 0.6857, 0.843, 0.9627], ["O", 0.657, 0.3514, 0.9636], ["O", 0.6965, 0.6957, 0.917], ["O", 0.1661, 0.8257, 0.962], ["O", 0.9511, 0.3696, 0.8422], ["O", 0.1101, 0.804, 0.7925], ["Al", 0.2047, 0.5247, 0.9363], ["O", 0.3426, 0.1977, 0.6579], ["O", 0.5489, 0.5027, 0.7601], ["Al", 0.1413, 0.679, 0.7725], ["Al", 0.5674, 0.1547, 0.8855], ["Al", 0.2503, 0.9721, 0.806], ["O", 0.2311, 0.2163, 0.9003], ["O", 0.4015, 0.0416, 0.7135], ["O", 0.9927, 0.9912, 0.9635], ["O", 0.2248, 0.2428, 0.7078], ["O", 0.9937, 0.5038, 0.7808], ["O", 0.5149, 0.5368, 0.9635], ["Al", 0.3913, 0.894, 0.7341], ["Y", 0.4738, 0.357, 0.9319], ["Al", 0.8804, 0.7354, 0.7222], ["O", 0.4961, 0.4903, 0.652], ["O", 0.3414, 0.6841, 0.6556], ["O", 0.1967, 0.773, 0.738], ["Y", 0.1662, 0.0017, 0.8843], ["Y", 0.3757, 0.2912, 0.7738], ["Al", 0.0107, 0.0172, 0.8271], ["O", 0.7049, 0.1267, 0.9038], ["O", 0.6358, 0.8006, 0.6568], ["O", 0.3828, 0.0189, 0.8915], ["O", 0.8542, 0.9978, 0.917], ["O", 0.612, 0.7556, 0.7824], ["O", 0.7809, 0.6252, 0.6572], ["Y", 0.8808, 0.3552, 0.7429], ["Y", 0.8265, 0.4473, 0.8174], ["O", 0.4928, 0.975, 0.654], ["O", 0.6735, 0.0012, 0.8205], ["Y", 0.4545, 0.7934, 0.8124], ["O", 0.1916, 0.3571, 0.6563], ["O", 0.9404, 0.9674, 0.79], ["O", 0.9404, 0.6224, 0.8482], ["O", 0.818, 0.1511, 0.6584], ["Y", 0.0548, 0.184, 0.9332], ["Y", 0.1559, 0.643, 0.6916], ["O", 0.927, 0.1655, 0.7346], ["Al", 0.4981, 0.8343, 0.6765], ["O", 0.005, 0.5177, 0.9617], ["O", 0.6081, 0.3102, 0.9047], ["O", 0.0974, 0.447, 0.719], ["Y", 0.1488, 0.4143, 0.8093], ["Y", 0.3075, 0.4255, 0.8736], ["Al", 0.0358, 0.9014, 0.7677], ["O", 0.8672, 0.6942, 0.9622], ["O", 0.6762, 0.3411, 0.6541], ["O", 0.6943, 0.5721, 0.8172], ["Y", 0.8043, 0.3444, 0.9309], ["Y", 0.3633, 0.8746, 0.9311], ["O", 0.0194, 0.9215, 0.7264], ["O", 0.5399, 0.0131, 0.9622], ["O", 0.2817, 0.6423, 0.7828], ["O", 0.5389, 0.8402, 0.9183], ["Al", 0.0148, 0.6848, 0.9374], ["O", 0.5361, 0.2831, 0.809], ["O", 0.3318, 0.1833, 0.9613], ["O", 0.1713, 0.8392, 0.6597], ["O", 0.8976, 0.5526, 0.9085], ["O", 0.9361, 0.625, 0.7049], ["O", 0.3366, 0.6705, 0.9628], ["O", 0.6372, 0.9756, 0.7023], ["O", 0.1806, 0.0269, 0.8352], ["Al", 0.6198, 0.6342, 0.6774], ["O", 0.0688, 0.3821, 0.9083], ["O", 0.7412, 0.7537, 0.7057], ["O", 0.1781, 0.6699, 0.9168], ["O", 0.2268, 0.0569, 0.7735], ["Al", 0.8562, 0.8402, 0.9374], ["O", 0.7483, 0.3574, 0.7082], ["Y", 0.8314, 0.1345, 0.8583], ["Al", 0.6901, 0.6426, 0.7813], ["Al", 0.5376, 0.6836, 0.9345], ["O", 0.3703, 0.5366, 0.9166], ["O", 0.9787, 0.5068, 0.6564], ["Al", 0.5898, 0.1365, 0.8125], ["O", 0.7329, 0.2188, 0.7827], ["O", 0.8359, 0.1679, 0.9607], ["O", 0.6555, 0.2029, 0.8497], ["O", 0.0044, 0.0002, 0.659], ["O", 0.8583, 0.712, 0.7619], ["O", 0.0008, 0.8301, 0.9134], ["O", 0.5067, 0.9115, 0.7638], ["Al", 0.1198, 0.2981, 0.7291], ["Al", 0.6972, 0.998, 0.9342], ["O", 0.2652, 0.5821, 0.8461], ["Y", 0.6058, 0.1544, 0.6866], ["Y", 0.201, 0.022, 0.6921], ["O", 0.3909, 0.7557, 0.7098], ["O", 0.223, 0.3679, 0.7626]]}, "structure_after_r2scan": {"lattice_angstrom": [[9.228, 5.328, 0.0], [-9.228, 5.328, 0.0], [0.0, 0.0, 44.252]], "sites_fractional": [["Si", 0.9927, 0.4945, 0.6194], ["Si", 0.1625, 0.828, 0.6224], ["Si", 0.9974, 0.9951, 0.6218], ["Si", 0.1655, 0.3327, 0.6203], ["Si", 0.3292, 0.6624, 0.6188], ["Si", 0.3318, 0.1677, 0.6203], ["Si", 0.494, 0.493, 0.6155], ["Si", 0.6578, 0.8236, 0.6184], ["Si", 0.4937, 0.9911, 0.6176], ["Si", 0.6628, 0.329, 0.6175], ["Si", 0.8212, 0.6552, 0.6201], ["Si", 0.827, 0.1597, 0.6218], ["C", 0.1617, 0.6625, 0.6061], ["C", 0.3278, 0.9969, 0.6065], ["C", 0.1627, 0.1629, 0.6063], ["C", 0.3289, 0.4972, 0.6039], ["C", 0.4959, 0.8274, 0.6038], ["C", 0.4964, 0.3276, 0.6037], ["C", 0.6623, 0.6622, 0.6042], ["C", 0.8288, 0.9934, 0.607], ["C", 0.6622, 0.1607, 0.6053], ["C", 0.8291, 0.4961, 0.6043], ["C", 0.9938, 0.826, 0.6077], ["C", 0.9951, 0.328, 0.6068], ["Si", 0.1656, 0.6661, 0.563], ["Si", 0.3317, 0.9997, 0.563], ["Si", 0.1659, 0.1658, 0.5632], ["Si", 0.332, 0.4996, 0.5619], ["Si", 0.4995, 0.8321, 0.5618], ["Si", 0.4989, 0.3315, 0.5617], ["Si", 0.6666, 0.6665, 0.5618], ["Si", 0.8328, 0.999, 0.5633], ["Si", 0.6663, 0.1657, 0.5625], ["Si", 0.833, 0.4999, 0.5621], ["Si", 0.9989, 0.8317, 0.5636], ["Si", 0.9991, 0.3321, 0.5632], ["C", 0.1667, 0.5, 0.5483], ["C", 0.3333, 0.8333, 0.5483], ["C", 0.1667, 1.0, 0.5483], ["C", 0.3333, 0.3333, 0.5483], ["C", 0.5, 0.6667, 0.5483], ["C", 0.5, 0.1667, 0.5483], ["C", 0.6667, 0.5, 0.5483], ["C", 0.8333, 0.8333, 0.5483], ["C", 0.6667, 1.0, 0.5483], ["C", 0.8333, 0.3333, 0.5483], ["C", 0.0, 0.6667, 0.5483], ["C", 0.0, 0.1667, 0.5483], ["Si", 0.1667, 0.5, 0.5055], ["Si", 0.3333, 0.8333, 0.5055], ["Si", 0.1667, 1.0, 0.5055], ["Si", 0.3333, 0.3333, 0.5055], ["Si", 0.5, 0.6667, 0.5055], ["Si", 0.5, 0.1667, 0.5055], ["Si", 0.6667, 0.5, 0.5055], ["Si", 0.8333, 0.8333, 0.5055], ["Si", 0.6667, 1.0, 0.5055], ["Si", 0.8333, 0.3333, 0.5055], ["Si", 0.0, 0.6667, 0.5055], ["Si", 0.0, 0.1667, 0.5055], ["C", 0.1667, 0.6667, 0.4912], ["C", 0.3333, 0.0, 0.4912], ["C", 0.1667, 0.1667, 0.4912], ["C", 0.3333, 0.5, 0.4912], ["C", 0.5, 0.8333, 0.4912], ["C", 0.5, 0.3333, 0.4912], ["C", 0.6667, 0.6667, 0.4912], ["C", 0.8333, 0.0, 0.4912], ["C", 0.6667, 0.1667, 0.4912], ["C", 0.8333, 0.5, 0.4912], ["C", 0.0, 0.8333, 0.4912], ["C", 0.0, 0.3333, 0.4912], ["Si", 0.1667, 0.6667, 0.4486], ["Si", 0.3333, 0.0, 0.4486], ["Si", 0.1667, 0.1667, 0.4486], ["Si", 0.3333, 0.5, 0.4486], ["Si", 0.5, 0.8333, 0.4486], ["Si", 0.5, 0.3333, 0.4486], ["Si", 0.6667, 0.6667, 0.4486], ["Si", 0.8333, 0.0, 0.4486], ["Si", 0.6667, 0.1667, 0.4486], ["Si", 0.8333, 0.5, 0.4486], ["Si", 0.0, 0.8333, 0.4486], ["Si", 0.0, 0.3333, 0.4486], ["C", 1.0, 0.5, 0.4345], ["C", 0.1667, 0.8333, 0.4345], ["C", 0.0, 0.0, 0.4345], ["C", 0.1667, 0.3333, 0.4345], ["C", 0.3333, 0.6667, 0.4345], ["C", 0.3333, 0.1667, 0.4345], ["C", 0.5, 0.5, 0.4345], ["C", 0.6667, 0.8333, 0.4345], ["C", 0.5, 1.0, 0.4345], ["C", 0.6667, 0.3333, 0.4345], ["C", 0.8333, 0.6667, 0.4345], ["C", 0.8333, 0.1667, 0.4345], ["Si", 1.0, 0.5, 0.3917], ["Si", 0.1667, 0.8333, 0.3917], ["Si", 0.0, 0.0, 0.3917], ["Si", 0.1667, 0.3333, 0.3917], ["Si", 0.3333, 0.6667, 0.3917], ["Si", 0.3333, 0.1667, 0.3917], ["Si", 0.5, 0.5, 0.3917], ["Si", 0.6667, 0.8333, 0.3917], ["Si", 0.5, 1.0, 0.3917], ["Si", 0.6667, 0.3333, 0.3917], ["Si", 0.8333, 0.6667, 0.3917], ["Si", 0.8333, 0.1667, 0.3917], ["C", 0.1667, 0.6667, 0.3774], ["C", 0.3333, 0.0, 0.3774], ["C", 0.1667, 0.1667, 0.3774], ["C", 0.3333, 0.5, 0.3774], ["C", 0.5, 0.8333, 0.3774], ["C", 0.5, 0.3333, 0.3774], ["C", 0.6667, 0.6667, 0.3774], ["C", 0.8333, 0.0, 0.3774], ["C", 0.6667, 0.1667, 0.3774], ["C", 0.8333, 0.5, 0.3774], ["C", 0.0, 0.8333, 0.3774], ["C", 0.0, 0.3333, 0.3774], ["H", 0.1667, 0.6667, 0.3533], ["H", 0.3333, 0.0, 0.3533], ["H", 0.1667, 0.1667, 0.3533], ["H", 0.3333, 0.5, 0.3533], ["H", 0.5, 0.8333, 0.3533], ["H", 0.5, 0.3333, 0.3533], ["H", 0.6667, 0.6667, 0.3533], ["H", 0.8333, 0.0, 0.3533], ["H", 0.6667, 0.1667, 0.3533], ["H", 0.8333, 0.5, 0.3533], ["H", 0.0, 0.8333, 0.3533], ["H", 0.0, 0.3333, 0.3533], ["Si", 0.0028, 0.5048, 0.9997], ["Si", 0.1706, 0.8354, 0.9992], ["Si", 0.0024, 0.9997, 0.0005], ["Si", 0.1722, 0.3437, 0.0006], ["Si", 0.337, 0.6698, 0.0005], ["Si", 0.3348, 0.1719, 0.9981], ["Si", 0.5065, 0.5096, 0.0006], ["Si", 0.6733, 0.837, 0.0007], ["Si", 0.5115, 0.0066, 0.9991], ["Si", 0.6663, 0.3393, 0.0004], ["Si", 0.8426, 0.673, 0.9995], ["Si", 0.8369, 0.1691, 0.9992], ["C", 0.17, 0.6694, 0.0142], ["C", 0.3393, 0.0045, 0.0119], ["C", 0.168, 0.1713, 0.0131], ["C", 0.3385, 0.5056, 0.0149], ["C", 0.5048, 0.8365, 0.0138], ["C", 0.5, 0.338, 0.014], ["C", 0.6749, 0.6722, 0.0142], ["C", 0.837, 0.0039, 0.0143], ["C", 0.6725, 0.1733, 0.0138], ["C", 0.8364, 0.5041, 0.0138], ["C", 0.0065, 0.8371, 0.0147], ["C", 0.0018, 0.337, 0.0135], ["Si", 0.167, 0.6669, 0.0567], ["Si", 0.3344, 0.0007, 0.0559], ["Si", 0.1668, 0.1674, 0.0564], ["Si", 0.3341, 0.5007, 0.0572], ["Si", 0.5006, 0.8336, 0.0567], ["Si", 0.4995, 0.3339, 0.0566], ["Si", 0.6685, 0.6675, 0.0569], ["Si", 0.8338, 0.0007, 0.0569], ["Si", 0.6677, 0.1678, 0.0566], ["Si", 0.8339, 0.5009, 0.0566], ["Si", 0.0011, 0.8337, 0.0569], ["Si", 0.9996, 0.3337, 0.0566], ["C", 0.1667, 0.5, 0.071], ["C", 0.3333, 0.8333, 0.071], ["C", 0.1667, 1.0, 0.071], ["C", 0.3333, 0.3333, 0.071], ["C", 0.5, 0.6667, 0.071], ["C", 0.5, 0.1667, 0.071], ["C", 0.6667, 0.5, 0.071], ["C", 0.8333, 0.8333, 0.071], ["C", 0.6667, 1.0, 0.071], ["C", 0.8333, 0.3333, 0.071], ["C", 0.0, 0.6667, 0.071], ["C", 0.0, 0.1667, 0.071], ["Si", 0.1667, 0.5, 0.1138], ["Si", 0.3333, 0.8333, 0.1138], ["Si", 0.1667, 1.0, 0.1138], ["Si", 0.3333, 0.3333, 0.1138], ["Si", 0.5, 0.6667, 0.1138], ["Si", 0.5, 0.1667, 0.1138], ["Si", 0.6667, 0.5, 0.1138], ["Si", 0.8333, 0.8333, 0.1138], ["Si", 0.6667, 1.0, 0.1138], ["Si", 0.8333, 0.3333, 0.1138], ["Si", 0.0, 0.6667, 0.1138], ["Si", 0.0, 0.1667, 0.1138], ["C", 0.1667, 0.6667, 0.128], ["C", 0.3333, 0.0, 0.128], ["C", 0.1667, 0.1667, 0.128], ["C", 0.3333, 0.5, 0.128], ["C", 0.5, 0.8333, 0.128], ["C", 0.5, 0.3333, 0.128], ["C", 0.6667, 0.6667, 0.128], ["C", 0.8333, 0.0, 0.128], ["C", 0.6667, 0.1667, 0.128], ["C", 0.8333, 0.5, 0.128], ["C", 0.0, 0.8333, 0.128], ["C", 0.0, 0.3333, 0.128], ["Si", 0.1667, 0.6667, 0.1707], ["Si", 0.3333, 0.0, 0.1707], ["Si", 0.1667, 0.1667, 0.1707], ["Si", 0.3333, 0.5, 0.1707], ["Si", 0.5, 0.8333, 0.1707], ["Si", 0.5, 0.3333, 0.1707], ["Si", 0.6667, 0.6667, 0.1707], ["Si", 0.8333, 0.0, 0.1707], ["Si", 0.6667, 0.1667, 0.1707], ["Si", 0.8333, 0.5, 0.1707], ["Si", 0.0, 0.8333, 0.1707], ["Si", 0.0, 0.3333, 0.1707], ["C", 1.0, 0.5, 0.1848], ["C", 0.1667, 0.8333, 0.1848], ["C", 0.0, 0.0, 0.1848], ["C", 0.1667, 0.3333, 0.1848], ["C", 0.3333, 0.6667, 0.1848], ["C", 0.3333, 0.1667, 0.1848], ["C", 0.5, 0.5, 0.1848], ["C", 0.6667, 0.8333, 0.1848], ["C", 0.5, 1.0, 0.1848], ["C", 0.6667, 0.3333, 0.1848], ["C", 0.8333, 0.6667, 0.1848], ["C", 0.8333, 0.1667, 0.1848], ["Si", 1.0, 0.5, 0.2276], ["Si", 0.1667, 0.8333, 0.2276], ["Si", 0.0, 0.0, 0.2276], ["Si", 0.1667, 0.3333, 0.2276], ["Si", 0.3333, 0.6667, 0.2276], ["Si", 0.3333, 0.1667, 0.2276], ["Si", 0.5, 0.5, 0.2276], ["Si", 0.6667, 0.8333, 0.2276], ["Si", 0.5, 1.0, 0.2276], ["Si", 0.6667, 0.3333, 0.2276], ["Si", 0.8333, 0.6667, 0.2276], ["Si", 0.8333, 0.1667, 0.2276], ["C", 0.1667, 0.6667, 0.2418], ["C", 0.3333, 0.0, 0.2418], ["C", 0.1667, 0.1667, 0.2418], ["C", 0.3333, 0.5, 0.2418], ["C", 0.5, 0.8333, 0.2418], ["C", 0.5, 0.3333, 0.2418], ["C", 0.6667, 0.6667, 0.2418], ["C", 0.8333, 0.0, 0.2418], ["C", 0.6667, 0.1667, 0.2418], ["C", 0.8333, 0.5, 0.2418], ["C", 0.0, 0.8333, 0.2418], ["C", 0.0, 0.3333, 0.2418], ["H", 0.1667, 0.6667, 0.266], ["H", 0.3333, 0.0, 0.266], ["H", 0.1667, 0.1667, 0.266], ["H", 0.3333, 0.5, 0.266], ["H", 0.5, 0.8333, 0.266], ["H", 0.5, 0.3333, 0.266], ["H", 0.6667, 0.6667, 0.266], ["H", 0.8333, 0.0, 0.266], ["H", 0.6667, 0.1667, 0.266], ["H", 0.8333, 0.5, 0.266], ["H", 0.0, 0.8333, 0.266], ["H", 0.0, 0.3333, 0.266], ["O", 0.1743, 0.3673, 0.9635], ["O", 0.5308, 0.4666, 0.8686], ["Y", 0.786, 0.6611, 0.8744], ["Al", 0.8189, 0.479, 0.677], ["O", 0.8572, 0.8881, 0.8552], ["O", 0.3441, 0.3712, 0.8203], ["Y", 0.4126, 0.587, 0.7456], ["Y", 0.8383, 0.9965, 0.6912], ["Y", 0.0572, 0.5403, 0.8749], ["Al", 0.3338, 0.3565, 0.6774], ["Al", 0.519, 0.4064, 0.8312], ["O", 0.3946, 0.9536, 0.8179], ["Y", 0.7312, 0.9784, 0.7737], ["O", 0.4534, 0.5114, 0.702], ["O", 0.0258, 0.1644, 0.8327], ["O", 0.6857, 0.8383, 0.9629], ["O", 0.6557, 0.3461, 0.9637], ["O", 0.6989, 0.6891, 0.9173], ["O", 0.1669, 0.8202, 0.962], ["O", 0.9486, 0.3515, 0.8435], ["O", 0.0965, 0.7762, 0.7923], ["Al", 0.209, 0.5189, 0.9363], ["O", 0.3404, 0.1893, 0.6582], ["O", 0.5334, 0.4763, 0.7611], ["Al", 0.1299, 0.653, 0.7723], ["Al", 0.571, 0.1453, 0.886], ["Al", 0.2316, 0.9412, 0.808], ["O", 0.2347, 0.2093, 0.9004], ["O", 0.3902, 0.0244, 0.7141], ["O", 0.9928, 0.9859, 0.9636], ["O", 0.2181, 0.2286, 0.7076], ["O", 0.9826, 0.4786, 0.7816], ["O", 0.5162, 0.5322, 0.9638], ["Al", 0.3822, 0.877, 0.7346], ["Y", 0.4773, 0.353, 0.932], ["Al", 0.8735, 0.7218, 0.7218], ["O", 0.4918, 0.4841, 0.6521], ["O", 0.3382, 0.6776, 0.6558], ["O", 0.1892, 0.7496, 0.7382], ["Y", 0.1782, 0.9949, 0.8859], ["Y", 0.3628, 0.2656, 0.776], ["Al", 0.9859, 0.985, 0.8272], ["O", 0.7062, 0.1182, 0.9048], ["O", 0.6321, 0.7945, 0.6571], ["O", 0.3872, 0.01, 0.8926], ["O", 0.8572, 0.9924, 0.9169], ["O", 0.5966, 0.7312, 0.7815], ["O", 0.7777, 0.6178, 0.6572], ["Y", 0.8708, 0.3323, 0.7437], ["Y", 0.8148, 0.4185, 0.8188], ["O", 0.489, 0.968, 0.6543], ["O", 0.6568, 0.9772, 0.8203], ["Y", 0.4407, 0.7692, 0.8131], ["O", 0.1888, 0.3505, 0.6565], ["O", 0.9237, 0.9398, 0.7896], ["O", 0.9249, 0.5993, 0.8489], ["O", 0.8125, 0.1443, 0.6585], ["Y", 0.0594, 0.1787, 0.9334], ["Y", 0.1513, 0.6267, 0.6919], ["O", 0.9191, 0.1467, 0.7346], ["Al", 0.4929, 0.8265, 0.6767], ["O", 0.0033, 0.5123, 0.9621], ["O", 0.6086, 0.3011, 0.9047], ["O", 0.0952, 0.4323, 0.7206], ["Y", 0.1362, 0.3899, 0.8105], ["Y", 0.3054, 0.4187, 0.8745], ["Al", 0.0242, 0.8775, 0.7681], ["O", 0.8686, 0.6905, 0.9623], ["O", 0.6717, 0.3343, 0.6545], ["O", 0.6844, 0.5503, 0.8167], ["Y", 0.8028, 0.3365, 0.9317], ["Y", 0.3648, 0.8642, 0.9317], ["O", 0.0169, 0.9041, 0.7272], ["O", 0.5392, 0.0078, 0.9624], ["O", 0.2702, 0.6175, 0.7831], ["O", 0.5421, 0.8337, 0.9184], ["Al", 0.0153, 0.6763, 0.9377], ["O", 0.5234, 0.2591, 0.8112], ["O", 0.3298, 0.1823, 0.9614], ["O", 0.1673, 0.8302, 0.6596], ["O", 0.897, 0.5438, 0.9095], ["O", 0.9321, 0.6145, 0.7044], ["O", 0.3376, 0.6655, 0.963], ["O", 0.6298, 0.9687, 0.7029], ["O", 0.1456, 0.9778, 0.8376], ["Al", 0.6155, 0.6248, 0.6775], ["O", 0.0794, 0.3778, 0.9084], ["O", 0.7354, 0.7441, 0.7059], ["O", 0.1781, 0.6612, 0.9169], ["O", 0.2127, 0.0331, 0.7764], ["Al", 0.861, 0.8345, 0.9369], ["O", 0.7478, 0.346, 0.7083], ["Y", 0.8201, 0.0978, 0.8591], ["Al", 0.6783, 0.6201, 0.7808], ["Al", 0.542, 0.6786, 0.9352], ["O", 0.3749, 0.5318, 0.9171], ["O", 0.9757, 0.4974, 0.6565], ["Al", 0.5773, 0.1087, 0.8136], ["O", 0.7233, 0.1979, 0.7838], ["O", 0.8363, 0.1614, 0.9611], ["O", 0.6528, 0.1827, 0.85], ["O", 0.0004, 0.9936, 0.6591], ["O", 0.8456, 0.6901, 0.7611], ["O", 0.0043, 0.8251, 0.913], ["O", 0.4933, 0.8983, 0.7654], ["Al", 0.1119, 0.2784, 0.7298], ["Al", 0.6999, 0.9918, 0.935], ["O", 0.2586, 0.5676, 0.8464], ["Y", 0.5945, 0.1455, 0.687], ["Y", 0.1914, 0.0078, 0.6916], ["O", 0.3889, 0.7422, 0.7103], ["O", 0.2102, 0.341, 0.764]]}, "definitions": "The barrier for holes is the channel's valence edge less the insulator's, and that for electrons is the insulator's conduction edge less the channel's. By our own rule, the glass's valence edge passes over one filled level for every 20 anions, which in oxides usually puts it 0.2 to 0.7 eV under the highest, and with nitrogen can put it further. Its conduction edge passes over up to as many empty levels that are spread over fewer than ten atoms.", "run_times": ["r²SCAN and HSE06 on the channel's crystal (8 atoms): 8 s on 16 vCPUs (Intel Xeon).", "melt, quench and vibrations of the glass with PET-MAD, 6 runs (110 atoms): 1,494 to 2,301 s each on 4 vCPUs (AMD EPYC).", "r²SCAN relaxation of the glass in the DFT code, 6 runs (110 atoms): 90 to 662 s each on 16 vCPUs (AMD EPYC, Intel Xeon).", "levels of the glass in the DFT code, once with HSE06 and twice with dielectric-dependent PBE0, 6 runs (110 atoms): 173 to 328 s each on 16 vCPUs (AMD EPYC, Intel Xeon).", "melt and quench of the insulator on the channel with PET-MAD, 10 runs (280 atoms): 1,130 to 1,272 s each on 16 vCPUs (AMD EPYC).", "r²SCAN relaxation of the stack in the DFT code, 10 runs (376 atoms): 143 to 517 s each on 16 vCPUs (AMD EPYC, Intel Xeon)."]}